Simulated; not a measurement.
{"formula": "NiCoSe4", "space_group": "P2/m", "property": "plasma frequency and Fermi velocity", "method": {"name": "r²SCAN+rVV10", "program": "The DFT code and BoltzTraP2 26.3.1", "known_error": "In our tests on 28 metals, its plasma frequencies missed the measured ones by 13% in the median and were mostly too high, most of all in the magnets Fe and FeSn, at 1.7 and 2.6 times the measured."}, "notes": ["BoltzTraP2 interpolated the bands from 1368 irreducible k-points. The sums over the Fermi surface are at 300 K, without spin–orbit coupling. The plasma frequency is Drude's, unscreened. All electrons are taken to have one mean free path λ, which isn't calculated. Correlations that make electrons heavier are left out."], "values": {"plasma_frequency_eV": 3.74, "rms_fermi_velocity_1e5_m_per_s": 5.41, "resistivity_times_mean_free_path_1e-16_ohm_m2": 20.3, "lowest_plasma_frequency_eV": 2.79, "highest_plasma_frequency_eV": 4.3, "resistivity_times_mean_free_path_along_best_axis_1e-16_ohm_m2": 15.9, "resistivity_times_mean_free_path_along_worst_axis_1e-16_ohm_m2": 34.3}, "structure": {"cell": {"a": 4.989, "b": 3.527, "c": 6.094, "beta": 91.57}, "sites": [["Ni", "1a", 0, 0, 0], ["Co", "1f", 0, 0.5, 0.5], ["Se", "2m", 0.2474, 0, 0.3461], ["Se", "2n", 0.2384, 0.5, 0.837]], "relaxed_in": "r²SCAN+rVV10", "starting_structure": "a calculated one from the Alexandria database"}, "ground_state": {"method": "r²SCAN+rVV10", "program": "dft", "energy_above_hull_meV_per_atom": 10, "magnetic_order": "none"}, "notes_on_the_results": {"notes": ["The plasma frequency is 4.30 eV at 18° from the normal to the ab plane, 3.95 along b and 2.79 at 18° from a, with a root mean square of 3.74. On their own k-mesh, these sums have 0.33 states per eV and atom at the Fermi level.", "The resistivity times λ is 15.9 × 10⁻¹⁶ Ω m² at 14° from the normal to the ab plane, 17.9 along b and 34.3 at 14° from a, with a harmonic mean of 20.3."]}, "run_times": {"this_property": ["r²SCAN+rVV10 single point with band energies, 5 runs (6 atoms, 420 k-points): from 7 s (bands at 320 k-points) to 14 s (bands at 1,368 k-points) on 16 vCPUs (AMD EPYC), summing to 48 s.", "BoltzTraP2, band interpolation and Boltzmann transport, 3 runs (6 atoms, 4 bands): from 5 s (194 irreducible k-points) to 9 s (1,368 irreducible k-points) on 4 vCPUs (Intel Xeon), summing to 19 s.", "Together these used 14 vCPU-minutes."]}}